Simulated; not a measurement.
{"formula": "Cs2EuCl4", "space_group": "I4/mmm", "property": "electric field gradients and quadrupole couplings", "method": {"name": "r²SCAN+rVV10", "program": "dft", "known_error": "In our tests on 74 crystals, none a known magnet or with a U, 83 quadrupole couplings lay typically 10% from the measured ones, but small ones can be far off, and in four salts with nearly degenerate d orbitals Fe's Mössbauer splittings were mostly 1.6 to 3 times too large."}, "notes": ["The gradients are for atoms at rest. Vzz is the tensor's principal value of largest size. A coupling is the size of eQVzz/h, for the isotope's tabulated quadrupole moment Q (Stone, IAEA, INDC(NDS)-0833, 2021). A site's number counts its element's sites in the structure's order.", "Spin–orbit coupling is left out, which can move the gradients at and beside Eu. In our tests it moved some heavy elements' by next to nothing, and Bi's in Bi₂Se₃ by over half.", "We haven't compared a gradient at Eu with measurement, so the known error doesn't cover it.", "The gradients are those of the magnetic state, whose order, uneven filling of the orbitals or slight distortion can give a site a gradient or an asymmetry that the structure's symmetry forbids. Where it makes a site's atoms differ, the largest is given. An NQR line leaves out the hyperfine field of that order, which would split it.", "The remaining notes are on the crystal's structure and ground state.", "r²SCAN can make the volume of a compound of divalent Eu 5% too small.", "r²SCAN puts europium's filled 4f states too high, so the real gap may be much wider than r²SCAN's.", "r²SCAN+rVV10 can choose the wrong magnetic order, or give one to a crystal that really has none."], "caution": "Some of these results are doubtful; see the notes after them.", "structure": {"cell": {"a": 5.536, "c": 17.249}, "sites": [["Cs", "4e", 0, 0, 0.3588], ["Eu", "2a", 0, 0, 0], ["Cl", "4c", 0, 0.5, 0], ["Cl", "4e", 0, 0, 0.1638]], "relaxed_in": "r²SCAN+rVV10", "starting_structure": "a calculated one, made by putting other elements into a structure from the Materials Project or the Crystallography Open Database and relaxing it with the learned potential PET-OMat"}, "values": {"sites": {"Cs": {"Vzz_1e21_V_per_m2": -3.5, "asymmetry": 0.0, "isotope": "133Cs", "quadrupole_coupling_size_MHz": 0.29, "highest_NQR_line_MHz": 0.062}, "Eu": {"Vzz_1e21_V_per_m2": -1.75, "asymmetry": 0.0, "isotope": "151Eu", "quadrupole_coupling_size_MHz": 38.1, "highest_NQR_line_MHz": 11.4}, "Cl1": {"Vzz_1e21_V_per_m2": -1.22, "asymmetry": 0.84, "Vzz_axis": "along c", "isotope": "35Cl", "quadrupole_coupling_size_MHz": 2.41, "highest_NQR_line_MHz": 1.34}, "Cl2": {"Vzz_1e21_V_per_m2": 0.33, "asymmetry": 0.0, "Vzz_axis": "along c (towards a neighbouring Eu)", "isotope": "35Cl", "quadrupole_coupling_size_MHz": 0.655, "highest_NQR_line_MHz": 0.327}}}, "ground_state": {"method": "r²SCAN+rVV10", "program": "dft", "energy_above_hull_meV_per_atom": 25, "magnetic_order": "ferromagnetic", "kind_of_order_is_decided_in_this_method": false}, "notes_on_the_results": {"notes": ["By Löwdin's projections, Cl1's p orbital along the axis of Vzz holds 1.83 electrons, and the two across it 1.80 each on average; Cl2's p orbital along the axis of Vzz holds 1.81 electrons, and the two across it 1.85 each on average. These counts move charge from anions to cations, so they compare only between sites with like neighbours, and to about 0.03 electron. In our tests an imbalance of under 0.2 electron followed the gradient poorly.", "Where the asymmetry is near 1, Vzz's sign and axis say little.", "The remaining notes are on the crystal's structure and ground state.", "The magnetic order is undecided, since the lowest states are too close to rank with confidence."]}, "run_times": {"this_property": ["r²SCAN+rVV10 single point with electric field gradients (7 atoms, 200 k-points, spin-polarised): 97 s on 4 vCPUs (Intel Xeon).", "r²SCAN+rVV10 single point (7 atoms, 200 k-points, spin-polarised): 94 s on 4 vCPUs (Intel Xeon).", "Together these used 13 vCPU-minutes."]}}